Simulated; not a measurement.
{"formula": "Li4FeTaO6", "space_group": "C2", "property": "orbital make-up of the electronic states", "method": {"name": "r²SCAN+U (U = 2.5 eV on Fe), with Löwdin's projections of the states", "program": "our DFT code", "known_error": "In our tests on eleven compounds of Cr to Ni, VASP's U, which acts on other orbitals than our DFT code's, gave the d states 1 to 9 points more of the valence edge, in one made the lowest empty state another band's, and moved the d states' centre up by up to 0.4 eV and the anion's p down by up to 0.6 in the five where those were compared, while another choice of orbitals often changes a share by 10 to 60% of itself."}, "notes": ["Our DFT code projects the states on free atoms' orbitals, made orthogonal by Löwdin's method, and our own script averages over energy, so counts and shares are approximate.", "A shell's centre is the mean energy of the middle 80% of its filled states, over all its element's atoms, and its marks are the means around their 10% and 90% points. Its count includes its share of the bonds, so a formally empty shell has one too.", "What a shell has below the lowest energy that is counted, as in the 2s bands of N, O and F, is left out, so its count can be short.", "Energies are from the valence-band top, and states are counted down to −12 eV. A shell may have gaps between its marks, so its centre is a mean and needn't be a level. Weight in a distant band can pull a mark far out, and the centre too.", "The U lowers the filled states of the shell that it acts on and raises the empty ones, so these figures depend on its size.", "The shares of the highest filled and the lowest empty state are means over any states that are degenerate with them. Those within 0.3 eV can differ, since a flatter band nearby can outweigh that state.", "The rest of the states lies in shells that aren't named, such as most elements' outer s, or in no orbital, as between the atoms. Most metals' empty p shells aren't projected on, so their neighbours' counts and shares take in part of that weight.", "These states are calculated without spin–orbit coupling, which would split Ta 5d.", "The remaining notes are on the crystal's structure and ground state.", "In our tests on oxides, the gap in r²SCAN with a U missed measured ones by 0.5 eV on average, and was about as often too wide as too narrow.", "r²SCAN+U can choose the wrong magnetic order, or give one to a crystal that really has none."], "structure": {"cell": {"a": 5.157, "b": 8.901, "c": 5.132, "beta": 109.81}, "sites": [["Li", "2a", 0, 0, 0], ["Li", "2a", 0, 0.317, 0], ["Li", "2a", 0, 0.6715, 0], ["Li", "2b", 0, 0.1607, 0.5], ["Fe", "2b", 0, 0.8293, 0.5], ["Ta", "2b", 0, 0.4944, 0.5], ["O", "4c", 0.2252, 0.6586, 0.7355], ["O", "4c", 0.2421, 0.4869, 0.2707], ["O", "4c", 0.2505, 0.839, 0.2675]], "relaxed_in": "r²SCAN+U (U = 2.5 eV on Fe)", "starting_structure": "a calculated one from the Open Quantum Materials Database"}, "values": {"filled_shells": {"Fe 3d": {"electrons_per_atom": 5.7, "centre_eV": -5.57, "lower_mark_eV": -6.5, "upper_mark_eV": -1.7}, "Ta 5d": {"electrons_per_atom": 2.4, "centre_eV": -4.11, "lower_mark_eV": -5.3, "upper_mark_eV": -2.5}, "O 2p": {"electrons_per_atom": 5.1, "centre_eV": -2.52, "lower_mark_eV": -4.7, "upper_mark_eV": -0.8}}, "shares_within_0.3_eV_of_the_valence_band_top_percent": {"O 2p": 79, "Fe 3d": 17, "Ta 5d": 1, "the rest": 3}, "shares_within_0.3_eV_of_the_conduction_band_bottom_percent": {"Fe 3d": 86, "O 2p": 10, "Ta 5d": 3, "the rest": 1}, "shares_of_the_highest_filled_state_percent": {"O 2p": 81, "Fe 3d": 16, "Ta 5d": 1, "the rest": 2}, "shares_of_the_lowest_empty_state_percent": {"Fe 3d": 82, "O 2p": 10, "Ta 5d": 6, "the rest": 2}}, "ground_state": {"method": "r²SCAN+U", "program": "our DFT code", "energy_above_hull_meV_per_atom": 18, "magnetic_order": "antiferromagnetic"}, "run_times": {"this_property": ["Our DFT code, r²SCAN+U single point with density of states (24 atoms, 75 k-points, 924-point k-mesh for the density of states, spin-polarised): 6.0 min on 16 vCPUs (Intel Xeon)."]}}